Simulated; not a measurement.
{"material": "amorphous Ge₀.₉Zn₀.₁O₁.₉ on GaN", "family": "amorphous insulators on GaN and silicon carbide", "design": {"channel": "GaN", "host": "Ge", "guest": "Zn", "share": 0.1, "nitrogen": 0}, "what": "one cell of amorphous Ge₀.₉Zn₀.₁O₁.₉", "formula": "Zn4Ge36O76", "method": "Quenched from the melt with the learned potential PET-MAD, which also gave the vibrations, and relaxed with its cell in r²SCAN (our DFT code). The gap with vibrations is from one snapshot, so its difference from the gap at rest is noisy. A gap is at Γ. It passes over one filled level for every 20 anions, and up to as many empty ones that are spread over fewer than ten atoms. The optical permittivity is from r²SCAN in VASP.", "check_against_measurements": {"summary": "Barriers for holes were compared with 18 photoemission values from three groups, mostly of simple oxides on GaN. A change of insulator within one group's values was 0.63 eV off, against 1.03 eV for predicting no change, but among the metal oxides alone it was hardly better than predicting no change. Barriers for electrons failed the same check (1.6 eV off, no better than no change), and oxynitrides, the interface's own dipole and the other properties are unchecked.", "properties": {"barrier for holes": {"bar": "missed, with an error in a change of 0.63 eV, where 0.5 was allowed and predicting no change gives 1.03", "least_change_taken_as_resolved": "0.65 eV"}}, "failed": {"barrier for electrons": "an error in a change of 1.63 eV, against a bar of 0.50 and 1.60 for predicting no change"}}, "known_limit": "Against 12 measured cases on GaN and SiC, ten of this method's conduction edges were within about 0.8 eV, as often high as low. MgO's was about 3 eV too low, and that of an oxide of Al and Ti 1.5 eV too high. So a change in the barrier for electrons between insulators was no better than predicting none.", "caveats": ["By our own rule, a cell is partly crystallised if its cations' strongest Bragg peak is over half a perfect crystal's. Glassy ones have 0.15 to 0.4 of it, and some lie between.", "The hybrid's gaps of these glasses can miss those of real films by about 2 eV either way. Silica's is 9.9 eV against a measured 8.9 (Afanas'ev and Stesmans, 2000), and MgO's barriers on GaN are 2.3 eV for holes and 0.1 for electrons, against a measured 1.2 and 2.8 (Supardan and colleagues, 2019)."], "quench_ps": 14.7, "partly_crystallised": false, "density_g_cm3": 3.784, "optical_permittivity_zz": 2.743, "gap_ev": {"r2scan": 2.965, "hse06": 4.157, "dielectric_dependent_pbe0": 6.109, "dielectric_dependent_pbe0_with_vibrations": 5.942}, "cations": {"Ge": {"anions_around": 4.056, "median_bond_angstrom": 1.754}, "Zn": {"anions_around": 3.75, "median_bond_angstrom": 1.911}}, "largest_force_left_ev_angstrom": 0.043, "structure_from_learned_potential": {"lattice_angstrom": [[12.292, 0.0, 0.0], [0.0, 12.292, 0.0], [0.0, 0.0, 12.292]], "sites_fractional": [["O", 0.1316, 0.6475, 0.0817], ["O", 0.438, 0.479, 0.4582], ["O", 0.0194, 0.4695, 0.1359], ["O", 0.8975, 0.443, 0.6812], ["Ge", 0.476, 0.2281, 0.2297], ["Ge", 0.3885, 0.5591, 0.7758], ["Ge", 0.7644, 0.5079, 0.3573], ["Ge", 0.887, 0.8237, 0.0763], ["O", 0.6426, 0.737, 0.0616], ["O", 0.1633, 0.2722, 0.0299], ["O", 0.4114, 0.5442, 0.2576], ["Ge", 0.1138, 0.1462, 0.9794], ["O", 0.3961, 0.9995, 0.1514], ["O", 0.0509, 0.5325, 0.5492], ["Ge", 0.9057, 0.3942, 0.1721], ["Ge", 0.0734, 0.5878, 0.194], ["Ge", 0.5928, 0.2509, 0.674], ["O", 0.5624, 0.3762, 0.6108], ["O", 0.8554, 0.0336, 0.7965], ["Ge", 0.0426, 0.2331, 0.7557], ["O", 0.989, 0.6826, 0.2608], ["Ge", 0.9346, 0.6962, 0.3904], ["O", 0.0218, 0.8606, 0.0744], ["Ge", 0.9302, 0.4454, 0.8204], ["O", 0.4388, 0.7765, 0.5274], ["O", 0.6798, 0.5252, 0.0708], ["Ge", 0.7356, 0.4229, 0.9897], ["O", 0.7678, 0.3752, 0.4122], ["O", 0.5565, 0.1586, 0.5701], ["O", 0.8273, 0.1556, 0.4049], ["O", 0.6195, 0.0502, 0.7515], ["O", 0.8099, 0.484, 0.8851], ["O", 0.4713, 0.6702, 0.7383], ["Ge", 0.7411, 0.1033, 0.2954], ["O", 0.4773, 0.4869, 0.859], ["O", 0.0411, 0.9212, 0.6795], ["O", 0.6279, 0.5438, 0.3611], ["O", 0.1868, 0.1653, 0.416], ["O", 0.0362, 0.5383, 0.8501], ["Ge", 0.6693, 0.8603, 0.999], ["Ge", 0.5486, 0.8483, 0.4678], ["Ge", 0.7382, 0.1139, 0.8066], ["O", 0.6086, 0.8022, 0.3509], ["Zn", 0.1143, 0.9021, 0.5489], ["O", 0.9909, 0.1139, 0.0314], ["O", 0.496, 0.9784, 0.4483], ["O", 0.6252, 0.3438, 0.9535], ["O", 0.4166, 0.1799, 0.3659], ["Ge", 0.2569, 0.9818, 0.1246], ["O", 0.034, 0.7369, 0.4856], ["Ge", 0.508, 0.4755, 0.3357], ["Ge", 0.1329, 0.7805, 0.0348], ["Zn", 0.8004, 0.8127, 0.5998], ["O", 0.9615, 0.3084, 0.8507], ["O", 0.2699, 0.5914, 0.8456], ["O", 0.0327, 0.9927, 0.4197], ["O", 0.8187, 0.4934, 0.2265], ["O", 0.6138, 0.9568, 0.0878], ["Ge", 0.4905, 0.7852, 0.6614], ["Ge", 0.498, 0.3499, 0.8911], ["O", 0.1812, 0.0213, 0.2367], ["Ge", 0.7385, 0.646, 0.1158], ["O", 0.7474, 0.6839, 0.2538], ["Ge", 0.136, 0.6378, 0.8232], ["O", 0.4629, 0.0373, 0.9281], ["O", 0.943, 0.2996, 0.2692], ["O", 0.2462, 0.8434, 0.0902], ["O", 0.6073, 0.1513, 0.3311], ["Ge", 0.1649, 0.0254, 0.378], ["O", 0.6253, 0.8207, 0.5953], ["O", 0.5426, 0.1666, 0.1212], ["O", 0.7222, 0.1373, 0.9417], ["Ge", 0.2843, 0.4789, 0.2537], ["Ge", 0.502, 0.0408, 0.0657], ["O", 0.1015, 0.3379, 0.6765], ["O", 0.2724, 0.4442, 0.1168], ["Ge", 0.8799, 0.2884, 0.3969], ["O", 0.7265, 0.23, 0.7166], ["O", 0.8406, 0.8039, 0.4099], ["O", 0.2348, 0.9366, 0.4612], ["O", 0.8675, 0.6812, 0.0615], ["Ge", 0.4263, 0.4019, 0.5745], ["Ge", 0.2916, 0.3121, 0.0685], ["Zn", 0.8434, 0.1436, 0.0347], ["Ge", 0.0062, 0.4074, 0.5951], ["Ge", 0.5265, 0.1135, 0.4434], ["Ge", 0.2937, 0.2529, 0.418], ["O", 0.445, 0.9024, 0.7288], ["O", 0.9805, 0.3171, 0.4896], ["O", 0.7782, 0.1497, 0.1752], ["O", 0.8593, 0.5818, 0.4337], ["Ge", 0.7435, 0.8263, 0.3008], ["O", 0.126, 0.7599, 0.8952], ["O", 0.8826, 0.6943, 0.6514], ["Ge", 0.0109, 0.6594, 0.6075], ["O", 0.3906, 0.3016, 0.9684], ["O", 0.8339, 0.3419, 0.0601], ["O", 0.5343, 0.3523, 0.267], ["O", 0.1236, 0.6854, 0.69], ["O", 0.979, 0.1507, 0.6574], ["Ge", 0.9368, 0.0141, 0.6806], ["O", 0.1754, 0.5612, 0.2894], ["O", 0.7402, 0.9727, 0.3551], ["O", 0.8077, 0.8829, 0.9731], ["O", 0.499, 0.2562, 0.7826], ["Zn", 0.8831, 0.9938, 0.4383], ["O", 0.1269, 0.154, 0.8356], ["O", 0.341, 0.2369, 0.1807], ["Ge", 0.5301, 0.9681, 0.8233], ["O", 0.2188, 0.0535, 0.0095], ["O", 0.6033, 0.8568, 0.8739], ["O", 0.2709, 0.3706, 0.3458], ["O", 0.8385, 0.9647, 0.5852], ["O", 0.3461, 0.2858, 0.5463], ["O", 0.8203, 0.879, 0.1903], ["O", 0.3506, 0.4787, 0.6654]]}, "structure_after_r2scan": {"lattice_angstrom": [[11.658, -0.334, 0.02], [-0.334, 12.265, -0.398], [0.02, -0.398, 12.581]], "sites_fractional": [["O", 0.1589, 0.6595, 0.094], ["O", 0.4336, 0.4848, 0.4821], ["O", 0.0037, 0.4906, 0.1356], ["O", 0.8973, 0.4302, 0.6771], ["Ge", 0.4814, 0.2301, 0.2345], ["Ge", 0.3967, 0.5574, 0.7768], ["Ge", 0.7737, 0.4954, 0.3686], ["Ge", 0.8952, 0.83, 0.0867], ["O", 0.6342, 0.7405, 0.0551], ["O", 0.1493, 0.2787, 0.0433], ["O", 0.4215, 0.5483, 0.2854], ["Ge", 0.1134, 0.1504, 0.9752], ["O", 0.4093, 0.0386, 0.1537], ["O", 0.0649, 0.5327, 0.5591], ["Ge", 0.8981, 0.3945, 0.1727], ["Ge", 0.0811, 0.603, 0.1957], ["Ge", 0.5815, 0.2439, 0.6716], ["O", 0.5611, 0.368, 0.613], ["O", 0.8502, 0.0387, 0.7947], ["Ge", 0.0539, 0.2367, 0.7556], ["O", 0.0019, 0.7074, 0.2594], ["Ge", 0.948, 0.7075, 0.388], ["O", 0.0395, 0.8654, 0.0894], ["Ge", 0.931, 0.4402, 0.8137], ["O", 0.415, 0.7741, 0.5285], ["O", 0.674, 0.5215, 0.0622], ["Ge", 0.7365, 0.4173, 0.9857], ["O", 0.785, 0.3707, 0.4278], ["O", 0.5531, 0.1486, 0.5621], ["O", 0.8392, 0.1531, 0.3944], ["O", 0.6009, 0.0364, 0.7461], ["O", 0.8124, 0.4818, 0.8855], ["O", 0.4903, 0.6503, 0.7124], ["Ge", 0.7424, 0.0898, 0.2905], ["O", 0.4811, 0.4886, 0.8618], ["O", 0.0408, 0.9232, 0.6712], ["O", 0.6422, 0.5462, 0.402], ["O", 0.1615, 0.1662, 0.3931], ["O", 0.0482, 0.534, 0.8394], ["Ge", 0.6702, 0.8654, 0.0024], ["Ge", 0.5309, 0.8449, 0.4659], ["Ge", 0.7232, 0.1084, 0.8056], ["O", 0.5946, 0.7878, 0.3544], ["Zn", 0.1185, 0.9059, 0.5414], ["O", 0.9838, 0.0961, 0.0086], ["O", 0.4824, 0.9703, 0.4343], ["O", 0.6235, 0.3324, 0.9357], ["O", 0.4049, 0.1762, 0.3602], ["Ge", 0.2671, 0.9987, 0.1181], ["O", 0.0509, 0.7412, 0.4892], ["Ge", 0.5122, 0.4795, 0.3643], ["Ge", 0.1483, 0.7844, 0.0382], ["Zn", 0.7943, 0.8081, 0.5862], ["O", 0.9606, 0.307, 0.8451], ["O", 0.2842, 0.6194, 0.842], ["O", 0.0246, 0.9646, 0.4034], ["O", 0.786, 0.4644, 0.2326], ["O", 0.6155, 0.9647, 0.0922], ["Ge", 0.4828, 0.7737, 0.6544], ["Ge", 0.4878, 0.3491, 0.8839], ["O", 0.1818, 0.0077, 0.2304], ["Ge", 0.7285, 0.6504, 0.1062], ["O", 0.7333, 0.6775, 0.2439], ["Ge", 0.1405, 0.6472, 0.8182], ["O", 0.4573, 0.0321, 0.9338], ["O", 0.9559, 0.3119, 0.2646], ["O", 0.2741, 0.8624, 0.0671], ["O", 0.6035, 0.143, 0.3251], ["Ge", 0.1593, 0.0206, 0.3674], ["O", 0.6166, 0.8218, 0.5873], ["O", 0.5609, 0.1944, 0.1191], ["O", 0.6989, 0.1151, 0.9413], ["Ge", 0.2842, 0.4839, 0.2681], ["Ge", 0.5214, 0.063, 0.0597], ["O", 0.115, 0.3421, 0.68], ["O", 0.2774, 0.453, 0.131], ["Ge", 0.8986, 0.2884, 0.3913], ["O", 0.7165, 0.2243, 0.7258], ["O", 0.8334, 0.7945, 0.4131], ["O", 0.2419, 0.9599, 0.458], ["O", 0.8678, 0.6875, 0.0588], ["Ge", 0.4187, 0.3956, 0.5821], ["Ge", 0.2893, 0.3197, 0.077], ["Zn", 0.8307, 0.1165, 0.0297], ["Ge", 0.0189, 0.4045, 0.5973], ["Ge", 0.5136, 0.1079, 0.4343], ["Ge", 0.2789, 0.2545, 0.4092], ["O", 0.4268, 0.8734, 0.743], ["O", 0.0058, 0.3135, 0.4852], ["O", 0.792, 0.1335, 0.1763], ["O", 0.8938, 0.5758, 0.4134], ["Ge", 0.7367, 0.8165, 0.3036], ["O", 0.1146, 0.7585, 0.905], ["O", 0.8756, 0.6914, 0.6329], ["Ge", 0.015, 0.6619, 0.6033], ["O", 0.3784, 0.3059, 0.9667], ["O", 0.8312, 0.3379, 0.0552], ["O", 0.5403, 0.3526, 0.2985], ["O", 0.1248, 0.7012, 0.695], ["O", 0.9875, 0.1487, 0.6558], ["Ge", 0.9346, 0.0144, 0.6801], ["O", 0.1726, 0.5692, 0.2969], ["O", 0.7306, 0.967, 0.3575], ["O", 0.8187, 0.8951, 0.9901], ["O", 0.4761, 0.2532, 0.773], ["Zn", 0.8789, 0.0031, 0.445], ["O", 0.14, 0.1667, 0.8369], ["O", 0.3434, 0.2523, 0.1842], ["Ge", 0.5191, 0.9547, 0.8291], ["O", 0.2271, 0.0728, 0.0129], ["O", 0.6081, 0.8585, 0.8768], ["O", 0.2592, 0.3771, 0.3537], ["O", 0.8298, 0.9657, 0.5837], ["O", 0.332, 0.2791, 0.5387], ["O", 0.8237, 0.876, 0.2025], ["O", 0.3397, 0.4594, 0.6824]]}, "run_times": ["r²SCAN and HSE06 on the channel's crystal in our DFT code (4 atoms): 11 s on 16 vCPUs (Intel Xeon).", "melt, quench and vibrations of the glass with PET-MAD, 6 runs (116 atoms): 1,964 to 2,611 s each on 4 vCPUs (AMD EPYC).", "r²SCAN relaxation of the glass in our DFT code, 6 runs (116 atoms): 251 to 923 s each on 16 vCPUs (Intel Xeon).", "levels of the glass in our DFT code, once with HSE06 and twice with dielectric-dependent PBE0, 6 runs (116 atoms): 713 to 1,367 s each on 16 vCPUs (Intel Xeon).", "melt and quench of the insulator on the channel with PET-MAD, 10 runs (296 atoms): 605 to 1,710 s each on 16 vCPUs (AMD EPYC, Intel Xeon).", "r²SCAN relaxation of the stack in our DFT code, 10 runs (386 atoms): 270 to 1,514 s each on 16 vCPUs (Intel Xeon)."]}